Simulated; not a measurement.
{"formula": "SrAuZn2Si", "space_group": "Imm2", "property": "optical response and colour of a metal", "method": {"name": "r²SCAN", "program": "dft", "known_error": "In our tests on 21 metals, its reflectance near 633 nm missed the measured one by 4 percentage points in the median, but by 19 to 28 in copper, TiN and AuAl₂, and in an earlier test by 38 in VN."}, "notes": ["The spectrum is that of independent particles, without local fields or spin–orbit coupling. The free electrons' damping isn't calculated, but taken as 0.1 eV. The transitions between bands are smeared by 0.1 eV, and their lifetimes, which would smooth peaks and dips, are left out.", "A reflectance is a flat surface's at normal incidence, and the colour is that of its mirror reflection in daylight. They and ε are means over polarisations. The film is free-standing and has that mean ε, and the sunlight is AM1.5G. The sphere is far smaller than the wavelength, and a value for a range is a mean over photon energy.", "r²SCAN puts the filled d bands of Au too high, so any transitions from them begin too low, in a true metal by some tenths of an eV.", "The lowest plasmon is taken as the first energy at which ε₁ rises through zero with an ε₂ under 2, or under 5 if that zero is sharp. The strongest peak of energy loss can lie far higher. Over 8 eV ε₁ often grazes zero, so the plasmon can be many eV wide, and another zero could have counted. Its energy hasn't been tested against measurement."], "structure": {"cell": {"a": 4.316, "b": 4.386, "c": 10.48}, "sites": [["Sr", "2a", 0, 0, 0], ["Au", "2b", 0, 0.5, 0.2572], ["Zn", "2a", 0, 0, 0.612], ["Zn", "2b", 0, 0.5, 0.7514], ["Si", "2a", 0, 0, 0.3765]], "relaxed_in": "r²SCAN", "starting_structure": "a calculated one from the Alexandria database"}, "values": {"unscreened_plasma_energy_of_free_electrons_eV": 5.43, "least_unscreened_plasma_energy_over_polarisations_eV": 4.86, "polarisation_of_plasmon_and_onset": "along c", "lowest_plasmon_eV": 13.09, "interband_onset_eV": null, "reflectance_percent": {"450 nm": 53, "550 nm": 55, "633 nm": 58, "650 nm": 58}, "permittivity_at_633_nm": {"ε1": -3.0, "ε2": 19}, "interband_ε2": {"0.5 eV": 25, "0.75 eV": 16, "1 eV": 14, "1.25 eV": 12, "1.5 eV": 19, "2 eV": 17, "3 eV": 11, "5 eV": 5.8}, "plasmonic_quality_−ε1/ε2_at_633_nm": 0.16, "colour_CIELAB": {"L*": 80, "a*": -1, "b*": 2, "C*": 3}, "sunlight_absorbed_by_an_opaque_piece_percent": 41, "daylight_through_a_10_nm_film_percent": 25, "width_of_hyperbolic_range_eV": 0.0, "absorption_of_a_small_sphere_in_water_um2_per_um3": {"400 to 700 nm": 19, "700 to 1350 nm": 6.5}, "mean_interband_ε2_from_800_to_2500_nm": 16}, "ground_state": {"method": "r²SCAN", "program": "dft", "energy_above_hull_meV_per_atom": 63, "magnetic_order": "none"}, "notes_on_the_results": {"notes": ["The free electrons' plasma energy is 5.43 eV (4.9 along a, 5.2 along b and 6.1 along c). The plasmon is given for light polarised along c, where the crystal conducts best. That polarisation's ε₁ first rises through zero at 2.80 eV, but with an ε₂ of 5.7 that is too damped to count as a plasmon. The lowest zero that is sharp, or has little loss, is the plasmon at 13.09 eV.", "Up to 8 eV, the mean ε₂ of the transitions between bands has a local peak of 21 at 1.8 eV. For light polarised along c, the ε₂ of the transitions between bands is already over 1 at 0.3 eV, the lowest energy that is looked at, so no onset is given. A clear window, in which it stays under 1 just above the plasmon, is looked for only where the plasmon lies under 5 eV.", "At 633 nm, by axis, ε is 3.9 + 23i along a, −4.6 + 21i along b and −8.4 + 14i along c. Depending on the polarisation, it reflects 53% along a, 59% along b and 63% along c, a contrast of 10 points.", "The absorption of a small sphere of it in water has no strong, clear peak between 0.5 and 5 eV, but rises to 87 μm² per μm³ by 5 eV. The sphere's plasmon needs ε₁ near −3.5 and a small ε₂.", "From 1.09 eV to 2.50 eV, ε₁ is negative for one polarisation and positive for another, and that is the widest of several such stretches. But to count as hyperbolic it has to be larger in size than ε₂ in both, and no such range is 0.05 eV wide. Within that stretch it comes nearest at 1.36 eV, where ε is 10 + 16i along a, 6.9 + 20i along b and −8.8 + 11i along c."]}, "run_times": {"this_property": ["r²SCAN single point with independent-particle optics (5 atoms, 600 k-points, 65 bands, k·p interpolation between the k-points): 96 s on 4 vCPUs (Intel Xeon)."]}}